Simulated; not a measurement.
{"formula": "Y3FeAl3Ge2", "space_group": "P-62m", "property": "magnetic ground state among collinear orders", "method": {"name": "r²SCAN", "program": "dft", "known_error": "On metals of V to Ni other than oxides and halides in our tests, it told rightly whether a magnet has a net moment or is an antiferromagnet in 82 of 96, made strong magnets' net moments 14% too large on average, and gave moments to 13 of 22 that have no magnetic order. Its competing phases and elements may have used any of our builds. Put on one zero, their energies agreed within 0.13 meV per atom in nine of ten, but about one magnetic run in fifty ended in another state."}, "notes": ["The moments are spins alone, and a site's is that within a sphere whose radius is about 0.4 of its atom's shortest bond.", "Plain r²SCAN's moments in the antiferromagnetic metals that we tested were about right where the measured ones are large, but 1 to 2 μB too high where those are about 2 μB or less. Plain r²SCAN also gives moments, small or large, to many metals that have no magnetic order."], "values": {"magnetic_order": "antiferromagnetic", "kind_of_order_is_decided_in_this_method": true, "net_moment_μB_per_formula_unit": 0.0, "site_moments_μB": {"Y": [0.05, -0.05], "Fe": [2.09, -2.09]}}, "structure": {"cell": {"a": 6.966, "c": 4.176}, "sites": [["Y", "3f", 0.4087, 0, 0], ["Fe", "1a", 0, 0, 0], ["Al", "3g", 0.775, 0, 0.5], ["Ge", "2d", "1/3", "2/3", 0.5]], "relaxed_in": "r²SCAN", "starting_structure": "a calculated one from the Alexandria database"}, "ground_state": {"method": "r²SCAN", "program": "dft", "energy_above_hull_meV_per_atom": 0}, "notes_on_the_results": {"notes": ["Spins are opposed in all of the Fe–Fe pairs at 4.18 Å. The spins form alternating (001) layers, 4.2 Å apart.", "This is the lowest state found from seven collinear starts. With the two compared states relaxed and with the full k-points, this state lies 197 meV per Fe below the state without moments."]}}